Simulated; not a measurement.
{"formula": "TiPd3", "space_group": "P6_3/mmc", "property": "orbital make-up of the electronic states", "method": {"name": "r²SCAN, with Löwdin's projections of the states", "program": "our DFT code", "known_error": "In our tests on 61 crystals, our DFT code and VASP agreed within 0.05 eV on a centre and 1 point on a share nine times in ten, but another choice of orbitals often changes a share by 10 to 60% of itself, and typically moves a centre by 0.1 eV, or by 0.3 for an early metal's d and 0.7 for a metal's p."}, "notes": ["Our DFT code projects the states on free atoms' orbitals, made orthogonal by Löwdin's method, and our own script averages over energy, so counts and shares are approximate.", "A shell's centre is the mean energy of the middle 80% of its filled states, over all its element's atoms, and its marks are the means around their 10% and 90% points. Its count includes its share of the bonds, so a formally empty shell has one too.", "Energies are from the Fermi level, and states are counted down to −12 eV, or −17 for Ti 3d. A shell may have gaps between its marks, so its centre is a mean and needn't be a level. Weight in a distant band can pull a mark far out, and the centre too.", "Densities of states are of both spins, and are converged to about 5%, except beside narrow peaks and in dips. Those at the Fermi level are averaged over about 0.1 eV, so beside a steep edge they take in its tail.", "The rest of the states lies in shells that aren't named, such as most elements' outer s, or in no orbital, as between the atoms. Most metals' empty p shells aren't projected on, so their neighbours' counts and shares take in part of that weight.", "The remaining notes are on the crystal's structure and ground state.", "A crystal with this formula and space group has been made, but this one began from another, predicted structure, and needn't have the same arrangement of atoms."], "structure": {"cell": {"a": 5.52, "c": 4.477}, "sites": [["Ti", "2c", "1/3", "2/3", 0.25], ["Pd", "6h", 0.8326, 0.6652, 0.25]], "relaxed_in": "r²SCAN", "starting_structure": "a calculated one from the Alexandria database"}, "values": {"filled_shells": {"Ti 3d": {"electrons_per_atom": 2.7, "centre_eV": -2.68, "lower_mark_eV": -5.3, "upper_mark_eV": -0.5}, "Pd 4d": {"electrons_per_atom": 9.3, "centre_eV": -3.52, "lower_mark_eV": -5.4, "upper_mark_eV": -1.5}}, "states_at_the_fermi_level_per_eV_per_atom": 0.46, "mean_states_per_eV_per_atom_in_ranges_from_the_fermi_level": {"−1.5 to 0 eV": 0.68, "−0.3 to 0 eV": 0.19, "0 to 0.3 eV": 0.59, "0 to 1.5 eV": 1.21}, "shares_at_the_fermi_level_percent": {"Pd 4d": 35, "Ti 3d": 35, "the rest": 30}, "states_at_the_fermi_level_per_eV_per_atom_of_its_element": {"Ti 3d": 0.65, "Pd 4d": 0.22}}, "ground_state": {"method": "r²SCAN", "program": "our DFT code", "energy_above_hull_meV_per_atom": 14, "magnetic_order": "none"}, "notes_on_the_results": {"notes": ["Within 1.5 eV of the Fermi level the density of states, per eV and atom and averaged over about 0.1 eV, is highest (1.98) at +0.90 eV. Within 1.5 eV of the Fermi level it is lowest (0.12) at −0.20 eV.", "The remaining notes are on the crystal's structure and ground state.", "The crystal lies 14 meV per atom above another structure of this formula, one from the Materials Project in space group P6_3/mmc too but with its atoms arranged differently."]}, "run_times": {"this_property": ["Our DFT code, r²SCAN single point with density of states (8 atoms, 8×8×8 k-mesh, 2,940-point k-mesh for the density of states): 44 s on 4 vCPUs (AMD EPYC)."]}}